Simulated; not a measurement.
{"formula": "Zn3In2S6", "space_group": "P3m1", "property": "the gap and the moments in a hybrid functional", "method": {"name": "a hybrid functional, starting from the crystal as relaxed in r²SCAN+rVV10", "program": "dft", "settings": {"hybrid": "r2SCANh"}, "run_in": "r²SCANh", "as_run": ["The DFT code calculated the crystal as relaxed in r²SCAN+rVV10, with no atom moved, in r²SCANh, which has 10% exact exchange at every range, with the rest of exchange and correlation from r²SCAN."], "in_general": "Bands and any moments are made self-consistent in the hybrid from the ground state's magnetic order, with atoms held and without spin–orbit coupling. The less a crystal screens, the more exact exchange it needs. In our tests against 125 nonmagnetic solids' measured gaps, HSE06 was mostly nearer where PBE0 gave under 5 eV, which averaged 0.5 too wide. PBE0 was nearer above. Beyond 6.5 eV both fell short. The DFT code gives the levels and the moments, and our own scripts find the band edges among them."}, "notes": ["The DFT code calculated the crystal as relaxed in r²SCAN+rVV10, with no atom moved, in r²SCANh, which has 10% exact exchange at every range, with the rest of exchange and correlation from r²SCAN."], "values": {"band_gap_by_r²SCANh_in_eV": 0.8}, "structure": {"cell": {"a": 3.859, "c": 18.157}, "sites": [["Zn", "1a", 0, 0, 0], ["Zn", "1a", 0, 0, 0.4221], ["Zn", "1b", "1/3", "2/3", 0.5892], ["In", "1b", "1/3", "2/3", 0.1845], ["In", "1c", "2/3", "1/3", 0.7957], ["S", "1a", 0, 0, 0.2401], ["S", "1a", 0, 0, 0.556], ["S", "1a", 0, 0, 0.8764], ["S", "1b", "1/3", "2/3", 0.0461], ["S", "1b", "1/3", "2/3", 0.3847], ["S", "1b", "1/3", "2/3", 0.7232]], "relaxed_in": "r²SCAN+rVV10", "starting_structure": "a calculated one from the Materials Project"}, "notes_on_the_results": {"notes": ["Band gap (r²SCANh): 0.80 eV, direct, at Γ. r²SCAN+rVV10's own gap is 0.32 eV, and direct."]}, "run_times": {"this_calculation": ["r²SCANh single point (11 atoms, 98 k-points): 16 s on 16 vCPUs (AMD EPYC).", "r²SCANh single point with band energies (11 atoms, 98 k-points, bands at 1 k-point): 46 s on 16 vCPUs (Intel Xeon).", "Together these used 17 vCPU-minutes."]}}